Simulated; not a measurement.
{"formula": "Fe3VSb2(PO4)6", "space_group": "P1", "property": "electric field gradients and quadrupole couplings", "method": {"name": "r²SCAN+U (U = 2.5 eV on Fe and 1 eV on V)", "program": "dft", "known_error": "In our tests on 74 crystals, none a known magnet or with a U, 83 quadrupole couplings lay typically 10% from the measured ones, but small ones can be far off, and in four salts with nearly degenerate d orbitals Fe's Mössbauer splittings were mostly 1.6 to 3 times too large."}, "notes": ["The gradients are for atoms at rest. Vzz is the tensor's principal value of largest size. A coupling is the size of eQVzz/h, for the isotope's tabulated quadrupole moment Q (Stone, IAEA, INDC(NDS)-0833, 2021). A site's number counts its element's sites in the structure's order.", "Spin–orbit coupling is left out, which can move the gradients at and beside Sb. In our tests it moved some heavy elements' by next to nothing, and Bi's in Bi₂Se₃ by over half.", "The gradients are those of the magnetic state, whose order, uneven filling of the orbitals or slight distortion can give a site a gradient or an asymmetry that the structure's symmetry forbids. Where it makes a site's atoms differ, the largest is given. An NQR line leaves out the hyperfine field of that order, which would split it.", "The remaining notes are on the crystal's structure and ground state.", "In our tests on oxides, the gap in r²SCAN with a U missed measured ones by 0.5 eV on average, and was about as often too wide as too narrow.", "r²SCAN+U can choose the wrong magnetic order, or give one to a crystal that really has none.", "With a U, an order of the d orbitals can distort a crystal far more than it really does."], "caution": "Some of these results are doubtful; see the notes after them.", "structure": {"cell": {"a": 8.583, "b": 8.584, "c": 8.904, "alpha": 118.64, "beta": 90.01, "gamma": 119.92}, "sites": [["Fe", "1a", 0, 0, 0], ["Fe", "1a", 0.1973, 0.3945, 0.5919], ["Fe", "1a", 0.4995, 0.0005, 0.4991], ["V", "1a", 0.6976, 0.3959, 0.0941], ["Sb", "1a", 0.3618, 0.7253, 0.0853], ["Sb", "1a", 0.8626, 0.7263, 0.5877], ["P", "1a", 0.0946, 0.8971, 0.2809], ["P", "1a", 0.3005, 0.8934, 0.7777], ["P", "1a", 0.3825, 0.4769, 0.2777], ["P", "1a", 0.5939, 0.4781, 0.7793], ["P", "1a", 0.8011, 0.1836, 0.2773], ["P", "1a", 0.884, 0.1864, 0.7798], ["O", "1a", 0.0688, 0.8929, 0.1089], ["O", "1a", 0.0711, 0.3363, 0.7692], ["O", "1a", 0.1111, 0.8875, 0.7842], ["O", "1a", 0.1515, 0.1054, 0.4522], ["O", "1a", 0.2139, 0.2849, 0.1076], ["O", "1a", 0.2605, 0.6938, 0.7659], ["O", "1a", 0.2673, 0.873, 0.2842], ["O", "1a", 0.3248, 0.885, 0.6048], ["O", "1a", 0.349, 0.4965, 0.4503], ["O", "1a", 0.4121, 0.6781, 0.2823], ["O", "1a", 0.433, 0.5051, 0.7712], ["O", "1a", 0.4576, 0.0946, 0.9476], ["O", "1a", 0.5602, 0.2815, 0.6063], ["O", "1a", 0.5638, 0.4877, 0.2648], ["O", "1a", 0.6049, 0.0175, 0.2832], ["O", "1a", 0.6434, 0.4917, 0.9499], ["O", "1a", 0.7201, 0.0483, 0.6077], ["O", "1a", 0.7754, 0.6735, 0.7852], ["O", "1a", 0.7794, 0.344, 0.2677], ["O", "1a", 0.8206, 0.0366, 0.105], ["O", "1a", 0.8518, 0.3105, 0.9515], ["O", "1a", 0.8973, 0.0097, 0.785], ["O", "1a", 0.926, 0.7067, 0.2723], ["O", "1a", 0.9541, 0.2983, 0.4477]], "relaxed_in": "r²SCAN+U (U = 2.5 eV on Fe and 1 eV on V)", "starting_structure": "a calculated one from the Materials Project"}, "values": {"sites": {"Fe1": {"Vzz_1e21_V_per_m2": 4.13, "asymmetry": 0.05}, "Fe2": {"Vzz_1e21_V_per_m2": -0.63, "asymmetry": 0.29}, "Fe3": {"Vzz_1e21_V_per_m2": 4.01, "asymmetry": 0.1}, "V": {"Vzz_1e21_V_per_m2": -6.96, "asymmetry": 0.96, "isotope": "51V", "quadrupole_coupling_size_MHz": 8.75, "highest_NQR_line_MHz": 1.69}, "Sb1": {"Vzz_1e21_V_per_m2": -27.0, "asymmetry": 0.02, "Vzz_axis": "at 44° to its shortest bond (to O)", "isotope": "121Sb", "quadrupole_coupling_size_MHz": 354, "highest_NQR_line_MHz": 106}, "Sb2": {"Vzz_1e21_V_per_m2": -27.5, "asymmetry": 0.03, "Vzz_axis": "at 44° to its shortest bond (to O)", "isotope": "121Sb", "quadrupole_coupling_size_MHz": 360, "highest_NQR_line_MHz": 108}, "P1": {"Vzz_1e21_V_per_m2": 3.87, "asymmetry": 0.52}, "P2": {"Vzz_1e21_V_per_m2": 4.07, "asymmetry": 0.47}, "P3": {"Vzz_1e21_V_per_m2": 3.68, "asymmetry": 0.46}, "P4": {"Vzz_1e21_V_per_m2": 3.77, "asymmetry": 0.45}, "P5": {"Vzz_1e21_V_per_m2": 3.78, "asymmetry": 0.45}, "P6": {"Vzz_1e21_V_per_m2": 3.93, "asymmetry": 0.46}, "O1": {"Vzz_1e21_V_per_m2": 9.58, "asymmetry": 0.27, "isotope": "17O", "quadrupole_coupling_size_MHz": 5.93, "highest_NQR_line_MHz": 1.75}, "O2": {"Vzz_1e21_V_per_m2": 9.21, "asymmetry": 0.43, "isotope": "17O", "quadrupole_coupling_size_MHz": 5.7, "highest_NQR_line_MHz": 1.65}, "O3": {"Vzz_1e21_V_per_m2": -10.2, "asymmetry": 0.99, "isotope": "17O", "quadrupole_coupling_size_MHz": 6.3, "highest_NQR_line_MHz": 1.67}, "O4": {"Vzz_1e21_V_per_m2": 10.2, "asymmetry": 0.18, "isotope": "17O", "quadrupole_coupling_size_MHz": 6.29, "highest_NQR_line_MHz": 1.88}, "O5": {"Vzz_1e21_V_per_m2": 9.56, "asymmetry": 0.26, "isotope": "17O", "quadrupole_coupling_size_MHz": 5.92, "highest_NQR_line_MHz": 1.75}, "O6": {"Vzz_1e21_V_per_m2": 9.26, "asymmetry": 0.42, "isotope": "17O", "quadrupole_coupling_size_MHz": 5.73, "highest_NQR_line_MHz": 1.66}, "O7": {"Vzz_1e21_V_per_m2": 10.1, "asymmetry": 1.0, "isotope": "17O", "quadrupole_coupling_size_MHz": 6.27, "highest_NQR_line_MHz": 1.66}, "O8": {"Vzz_1e21_V_per_m2": 9.59, "asymmetry": 0.25, "isotope": "17O", "quadrupole_coupling_size_MHz": 5.94, "highest_NQR_line_MHz": 1.76}, "O9": {"Vzz_1e21_V_per_m2": 10.1, "asymmetry": 0.17, "isotope": "17O", "quadrupole_coupling_size_MHz": 6.28, "highest_NQR_line_MHz": 1.87}, "O10": {"Vzz_1e21_V_per_m2": 10.2, "asymmetry": 0.97, "isotope": "17O", "quadrupole_coupling_size_MHz": 6.31, "highest_NQR_line_MHz": 1.68}, "O11": {"Vzz_1e21_V_per_m2": 9.16, "asymmetry": 0.44, "isotope": "17O", "quadrupole_coupling_size_MHz": 5.67, "highest_NQR_line_MHz": 1.64}, "O12": {"Vzz_1e21_V_per_m2": 9.88, "asymmetry": 0.19, "isotope": "17O", "quadrupole_coupling_size_MHz": 6.11, "highest_NQR_line_MHz": 1.82}, "O13": {"Vzz_1e21_V_per_m2": 9.63, "asymmetry": 0.27, "isotope": "17O", "quadrupole_coupling_size_MHz": 5.96, "highest_NQR_line_MHz": 1.76}, "O14": {"Vzz_1e21_V_per_m2": 9.16, "asymmetry": 0.28, "isotope": "17O", "quadrupole_coupling_size_MHz": 5.67, "highest_NQR_line_MHz": 1.68}, "O15": {"Vzz_1e21_V_per_m2": 10.1, "asymmetry": 0.99, "isotope": "17O", "quadrupole_coupling_size_MHz": 6.27, "highest_NQR_line_MHz": 1.66}, "O16": {"Vzz_1e21_V_per_m2": 9.82, "asymmetry": 0.04, "isotope": "17O", "quadrupole_coupling_size_MHz": 6.08, "highest_NQR_line_MHz": 1.82}, "O17": {"Vzz_1e21_V_per_m2": 9.67, "asymmetry": 0.25, "isotope": "17O", "quadrupole_coupling_size_MHz": 5.99, "highest_NQR_line_MHz": 1.77}, "O18": {"Vzz_1e21_V_per_m2": 10.1, "asymmetry": 0.98, "isotope": "17O", "quadrupole_coupling_size_MHz": 6.26, "highest_NQR_line_MHz": 1.66}, "O19": {"Vzz_1e21_V_per_m2": 9.13, "asymmetry": 0.34, "isotope": "17O", "quadrupole_coupling_size_MHz": 5.65, "highest_NQR_line_MHz": 1.66}, "O20": {"Vzz_1e21_V_per_m2": 9.48, "asymmetry": 0.28, "isotope": "17O", "quadrupole_coupling_size_MHz": 5.87, "highest_NQR_line_MHz": 1.73}, "O21": {"Vzz_1e21_V_per_m2": 9.84, "asymmetry": 0.09, "isotope": "17O", "quadrupole_coupling_size_MHz": 6.09, "highest_NQR_line_MHz": 1.82}, "O22": {"Vzz_1e21_V_per_m2": 10.2, "asymmetry": 0.99, "isotope": "17O", "quadrupole_coupling_size_MHz": 6.3, "highest_NQR_line_MHz": 1.67}, "O23": {"Vzz_1e21_V_per_m2": 9.11, "asymmetry": 0.44, "isotope": "17O", "quadrupole_coupling_size_MHz": 5.64, "highest_NQR_line_MHz": 1.63}, "O24": {"Vzz_1e21_V_per_m2": 10.2, "asymmetry": 0.17, "isotope": "17O", "quadrupole_coupling_size_MHz": 6.32, "highest_NQR_line_MHz": 1.88}}}, "ground_state": {"method": "r²SCAN+U", "program": "dft", "energy_above_hull_meV_per_atom": 41, "magnetic_order": "ferrimagnetic"}, "notes_on_the_results": {"notes": ["By Löwdin's projections, Sb1's p orbital along the axis of Vzz holds 0.65 electrons, and the two across it 0.44 each on average; Sb2's p orbital along the axis of Vzz holds 0.66 electrons, and the two across it 0.44 each on average. These counts move charge from anions to cations, so they compare only between sites with like neighbours, and to about 0.03 electron. In our tests such counts followed large changes of a gradient, but not always those of about 10%.", "Where the asymmetry is near 1, Vzz's sign and axis say little.", "The remaining notes are on the crystal's structure and ground state.", "The crystal's structure is within 0.1 Å of space group R3.", "The crystal's relaxation began in space group R3 with 36 atoms in the primitive cell, and didn't keep that symmetry.", "The electrons with a U may settle in several states, and this is the lowest that a search found in this cell."]}, "run_times": {"this_property": ["r²SCAN+U single point with electric field gradients (36 atoms, 108 k-points, spin-polarised): 3.6 min on 16 vCPUs (AMD EPYC).", "r²SCAN+U single point (36 atoms, 108 k-points, spin-polarised): 4.8 min on 16 vCPUs (AMD EPYC).", "Together these used 2.3 vCPU-hours."]}}